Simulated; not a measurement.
{"formula": "ZnNiF6", "space_group": "R-3", "property": "phonon spectrum", "method": {"name": "harmonic phonons by finite displacements in r²SCAN+U", "program": "The DFT code for the forces and phonopy 4.13 for the interpolation, with our own scripts for the force constants and sums", "known_error": "In our tests of r²SCAN on insulators without moments, the highest optical frequency at Γ, without any longitudinal shift, was typically 1.3% from the measured one (91 crystals) and the entropy at 298 K 1.2% (62), with nine in ten within about 6 and 4%, but one soft polar mode was 30% too low."}, "notes": ["The force constants are from frozen waves at 4 distinct wavevectors, on a superlattice that is at least 9 Å across.", "The LO–TO splitting is from Born charges and ε∞ found by perturbation theory with r²SCAN+U.", "The optical frequencies at Γ are without the shift of the longitudinal modes.", "On a superlattice under 10 Å across the displacements may be off by 5% or more, since it has few of the long waves on which they rest.", "The sums over the modes are given whether or not the crystal survives to each temperature, and leave out anharmonicity and thermal expansion.", "An instability between the calculated wavevectors could be missed, as could a weak one to a uniform strain.", "The Debye temperature is that of a Debye spectrum with the same mean frequency, and can lie far from the usual one, which rests on the sound waves.", "The dispersion's lines are in the reciprocal axes of the conventional cell, and run from Γ up to the wave that doubles the primitive cell. A point with * is interpolated, which is least sure for the lowest branches, and can make a real mode imaginary. At ζ = 0 the longitudinal modes have their shift for that direction. On a superlattice under 10 Å across, a low mode with * can be off by half or more, as one was in our test of HfVGe.", "Wavevectors q are in the reciprocal axes of the conventional cell.", "The remaining notes are on the crystal's structure and ground state.", "In a compound of low-spin Fe, Co or Ni without moments, the gap in r²SCAN+U can be too wide as well as too narrow."], "structure": {"cell": {"a": 4.839, "c": 13.084}, "sites": [["Zn", "3a", 0, 0, 0], ["Ni", "3b", 0, 0, 0.5], ["F", "18f", 0.0175, 0.3087, 0.5788]], "relaxed_in": "r²SCAN+U (U = 2.4 eV on Ni)", "starting_structure": "a calculated one from the Materials Project"}, "values": {"has_imaginary_modes": false, "highest_frequency_cm-1": 691, "optical_frequencies_at_gamma_cm-1": [148, 148, 181, 188, 188, 216, 249, 249, 309, 313, 323, 323, 361, 395, 395, 522, 522, 593, 624, 624, 627], "highest_longitudinal_frequency_at_gamma_cm-1": 685, "frequencies_at_zone_boundary_cm-1": {"q = (0, 1/2, 1)": [78, 82, 115, 125, 143, 181, 188, 193, 204, 267, 274, 275, 311, 317, 327, 353, 386, 388, 522, 559, 577, 626, 634, 645], "q = (1/2, 0, 1/2)": [101, 113, 115, 117, 128, 166, 181, 194, 244, 259, 269, 293, 294, 331, 333, 346, 358, 389, 547, 550, 592, 603, 612, 683], "q = (0, 0, 3/2)": [109, 109, 115, 115, 136, 173, 186, 186, 252, 257, 257, 299, 317, 329, 329, 354, 362, 362, 550, 550, 589, 605, 605, 691]}, "dispersion_cm-1": {"(ζ, 0, 0)": {"ζ = 0": [0, 0, 0, 148, 148, 181, 188, 213, 216, 249, 258, 309, 313, 323, 323, 361, 395, 399, 522, 522, 593, 624, 627, 681], "ζ = 3/8*": [69, 94, 115, 123, 132, 169, 190, 195, 240, 249, 264, 295, 308, 322, 335, 343, 376, 388, 536, 548, 590, 612, 623, 675], "ζ = 3/4*": [78, 107, 118, 121, 149, 160, 184, 197, 242, 250, 267, 299, 306, 321, 334, 352, 359, 388, 534, 549, 586, 608, 634, 670], "ζ = 9/8*": [74, 94, 118, 132, 135, 170, 187, 188, 247, 253, 262, 300, 311, 324, 329, 354, 369, 378, 534, 550, 588, 610, 620, 682], "ζ = 3/2": [78, 82, 115, 125, 143, 181, 188, 193, 204, 267, 274, 275, 311, 317, 327, 353, 386, 388, 522, 559, 577, 626, 634, 645]}, "(ζ, ζ, 0)": {"ζ = 0": [0, 0, 0, 148, 148, 181, 188, 213, 216, 249, 258, 309, 313, 323, 323, 361, 395, 399, 522, 522, 593, 624, 627, 681], "ζ = 1/6*": [50, 81, 96, 125, 139, 179, 188, 199, 235, 249, 262, 300, 306, 321, 331, 351, 383, 388, 531, 542, 593, 611, 630, 675], "ζ = 1/4*": [74, 106, 111, 125, 139, 161, 188, 195, 240, 253, 263, 292, 303, 327, 335, 342, 376, 385, 538, 548, 588, 606, 634, 669], "ζ = 1/3*": [90, 101, 107, 138, 140, 155, 185, 197, 232, 260, 265, 286, 307, 324, 333, 343, 377, 384, 539, 545, 582, 613, 638, 659], "ζ = 1/2": [78, 82, 115, 125, 143, 181, 188, 193, 204, 267, 274, 275, 311, 317, 327, 353, 386, 388, 522, 559, 577, 626, 634, 645]}, "(0, 0, ζ)": {"ζ = 0": [0, 0, 0, 148, 148, 188, 188, 216, 218, 249, 249, 309, 315, 323, 323, 367, 395, 395, 522, 522, 593, 624, 624, 685], "ζ = 3/8*": [35, 35, 51, 145, 145, 188, 188, 197, 236, 251, 251, 307, 315, 323, 323, 365, 390, 390, 526, 526, 593, 622, 622, 686], "ζ = 3/4*": [66, 66, 95, 137, 137, 181, 188, 188, 250, 254, 254, 302, 315, 324, 324, 361, 379, 379, 536, 536, 591, 616, 616, 688], "ζ = 9/8*": [93, 93, 126, 126, 126, 173, 186, 186, 254, 256, 256, 299, 316, 327, 327, 357, 367, 367, 546, 546, 590, 608, 608, 690], "ζ = 3/2": [109, 109, 115, 115, 136, 173, 186, 186, 252, 257, 257, 299, 317, 329, 329, 354, 362, 362, 550, 550, 589, 605, 605, 691]}}, "density_of_states": {"bin_width_cm-1": 40, "percent_of_modes": [0, 3, 10, 10, 10, 4, 10, 9, 11, 8, 0, 0, 0, 8, 4, 8, 4, 0]}, "mean_frequency_cm-1": 325, "mean_frequency_by_element_cm-1": {"Zn": 186, "Ni": 396, "F": 336}, "debye_temperature_of_the_mean_frequency_K": 623, "widest_gap_cm-1": 123, "branch_groups": [{"branches": 18, "range_cm-1": [0, 399], "kinetic_energy_percent": {"F": 74, "Zn": 17}}, {"branches": 2, "range_cm-1": [522, 564], "kinetic_energy_percent": {"F": 97}}, {"branches": 1, "range_cm-1": [576, 594], "kinetic_energy_percent": {"F": 97}}, {"branches": 3, "range_cm-1": [603, 691], "kinetic_energy_percent": {"F": 59, "Ni": 41}}], "zero_point_energy_meV_per_atom": 60.4, "vibrational_free_energy_meV_per_atom": {"50 K": 60, "100 K": 59, "200 K": 49, "298 K": 31, "600 K": -61, "1000 K": -240}, "vibrational_entropy_J_per_K_mol_atoms": {"50 K": 1.3, "100 K": 5.2, "200 K": 13.8, "298 K": 21.1, "600 K": 36.4, "1000 K": 48.7}, "isochoric_heat_capacity_J_per_K_mol_atoms": {"50 K": 3.1, "100 K": 8.7, "200 K": 16.2, "298 K": 19.9, "600 K": 23.4, "1000 K": 24.4}, "isochoric_specific_heat_at_298_K_J_per_g_K": 0.668, "mean_on_site_force_constant_N_per_m": {"Zn": 164, "Ni": 715, "F": 159}, "rms_displacement_along_one_axis_at_298_K_Å": {"Zn": 0.086, "Ni": 0.074, "F": 0.105}, "rms_displacement_along_one_axis_at_0_K_Å": {"Zn": 0.042, "Ni": 0.036, "F": 0.061}, "rms_displacement_by_axis_at_298_K_Å": {"Zn": {"c": 0.083, "perpendicular to c": 0.088}, "Ni": {"c": 0.069, "perpendicular to c": 0.076}, "F": {"c": 0.106, "perpendicular to c": 0.104}}}, "ground_state": {"method": "r²SCAN+U", "program": "dft", "energy_above_hull_meV_per_atom": 0, "magnetic_order": "none"}, "notes_on_the_results": {"notes": ["The zone's boundary is listed only where a wave doubles the cell. The softest mode there has 41% of its kinetic energy on F, 35% on Zn and 24% on Ni, and moves the atoms mostly perpendicular to c."]}, "run_times": {"this_property": ["r²SCAN+U single point, 11 runs (8 atoms, 288 k-points): 16 to 24 s each on 4 vCPUs (AMD EPYC), summing to 3.4 min.", "r²SCAN+U single point, 32 runs (16 atoms, 144 k-points): 8 to 18 s each on 16 vCPUs (AMD EPYC), summing to 6.4 min.", "r²SCAN+U DFPT permittivity and Born charges with their ground state (8 atoms, 196 k-points, further k-points of its own for the field's response): 15 s on 16 vCPUs (AMD EPYC).", "phonopy, phonon spectrum and thermal properties from given force constants (8 atoms): 6 s on 4 vCPUs (Intel Xeon).", "phonopy, phonon density of states from given force constants (8 atoms): 4 s on 4 vCPUs (Intel Xeon).", "phonopy, phonon dispersion from given force constants (8 atoms): 2 s on 4 vCPUs (Intel Xeon).", "Together these used 2.0 vCPU-hours."]}}